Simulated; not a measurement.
{"formula": "MoNiPt2", "space_group": "I4/mmm", "property": "magnetic ground state among collinear orders", "method": {"name": "r²SCAN", "program": "dft", "known_error": "On metals with no moment on V to Ni or in an f shell in our tests, it told rightly whether a magnet has a net moment or is an antiferromagnet in 4 of 7, gave moments to 7 of 18 that have no magnetic order, and made weak magnets' moments several times too large. Its competing phases and elements may have used any of our builds. Put on one zero, their energies agreed within 0.13 meV per atom in nine of ten, but about one magnetic run in fifty ended in another state."}, "notes": ["The moments are spins alone, and a site's is that within a sphere whose radius is about 0.4 of its atom's shortest bond.", "The values with spin–orbit coupling rest on a further run, with no atom moved and the spins started along c. All the others leave it out.", "The polarisation is averaged over about 0.1 eV."], "caution": "Some of these results are doubtful; see the notes after them.", "structure": {"cell": {"a": 3.798, "c": 7.789}, "sites": [["Mo", "2a", 0, 0, 0], ["Ni", "2b", 0, 0, 0.5], ["Pt", "4d", 0, 0.5, 0.25]], "relaxed_in": "r²SCAN", "starting_structure": "a calculated one from the Alexandria database"}, "values": {"magnetic_order": "ferromagnetic", "kind_of_order_is_decided_in_this_method": true, "net_moment_μB_per_formula_unit": 0.35, "magnetisation_T": 0.072, "site_moments_μB": {"Mo": 0.31, "Ni": -0.07}, "spin_polarisation_at_fermi_level_percent": 8, "with_spin_orbit": {"sizes_of_spin_moments_μB": {"Mo": 0.28}, "net_spin_moment_μB_per_formula_unit": 0.32}, "without_it_on_the_same_k_points": {"sizes_of_spin_moments_μB": {"Mo": 0.31}, "net_spin_moment_μB_per_formula_unit": 0.35}, "list_of_orders": [{"order": "parallel spins", "energy_meV_per_magnetic_atom": 0}, {"order": "no moments", "energy_meV_per_magnetic_atom": 6.0}]}, "ground_state": {"method": "r²SCAN", "program": "dft", "energy_above_hull_meV_per_atom": 35}, "notes_on_the_results": {"notes": ["By their coarse meshes of k-points, the list's energies can be several meV off.", "DFT often gives a metal weak moments that the real one lacks, so this one's may not be real.", "This is the lowest state found from five collinear starts. The list's distances and energies, per Mo, are from rougher runs with fewer k-points, on the structure relaxed from parallel spins. With the two compared states relaxed and with the full k-points, the best other state lies 5.8 meV per Mo higher."]}}